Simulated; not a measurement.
{"formula": "CuSeO4", "space_group": "C2/c", "property": "band gap and magnetic moments under pressure", "method": {"name": "r²SCAN, from cells of slightly less and more volume with the shape and atoms relaxed, at 0 K", "program": "dft", "known_error": "In our tests of r²SCAN on nine mostly stiff crystals without moments, the gap's dE/d ln V was on average 1.0 eV from the measured one and its dE/dP 7 meV per GPa, though a soft crystal's error per GPa can be many times that, and those tests say nothing of a magnet's slopes."}, "notes": ["The remaining notes are on the crystal's structure and ground state.", "r²SCAN binds monovalent Cu in oxides too weakly against divalent Cu and the metal, by about 0.1 eV for each Cu atom in our test against measurement. So it makes Cu₂O unstable against CuO and Cu, though the real one is stable.", "r²SCAN can choose the wrong magnetic order, or give one to a crystal that really has none."], "caution": "Some of these results are doubtful; see the notes after them.", "structure": {"cell": {"a": 7.896, "b": 5.691, "c": 7.679, "beta": 96.35}, "sites": [["Cu", "4c", 0.25, 0.25, 0], ["Se", "4e", 0, 0.0754, 0.25], ["O", "8f", 0.0242, 0.2397, 0.0768], ["O", "8f", 0.1766, 0.0816, 0.787]], "relaxed_in": "r²SCAN", "starting_structure": "a calculated one from the Alexandria database"}, "values": {"gap_slope_with_pressure_meV_per_GPa": -15.7, "gap_slope_with_log_volume_eV": 0.34, "least_direct_gap_slope_with_log_volume_eV": -0.45, "log_moment_slope_with_log_volume": 0.04, "hydrostatic_bulk_modulus_GPa": 21.5}, "ground_state": {"method": "r²SCAN", "program": "dft", "energy_above_hull_meV_per_atom": 7, "band_gap_eV": 1.55, "magnetic_order": "ferromagnetic"}, "notes_on_the_results": {"notes": ["With 2% less and more volume (steps of 0.02 in ln V), and the shape and atoms relaxed, in the same magnetic order, the pressure changes by +0.46 and −0.40 GPa, which is a bulk modulus of 21.5 GPa. Each 1% of volume changes a by −0.02%, b by 0.89% and c by 0.15%, and the angles too.", "The r²SCAN gap changes by −6 meV when squeezed and by +8 meV when stretched, so dE/d ln V is 0.34 eV and dE/dP is −15.7 meV per GPa.", "The least direct gap changes by +9 meV when squeezed and by −9 meV when stretched, so its dE/d ln V is −0.45 eV and its dE/dP is 21.0 meV per GPa.", "The integral of the spin density's size, which is 0.18 μB per atom, changes by −0.07% when squeezed and by +0.07% when stretched, so d ln m/d ln V is 0.04. The net moment doesn't change.", "A slope of under 1 eV in the volume is within the method's error, so even its sign is unsure.", "The remaining notes are on the crystal's structure and ground state.", "The crystal lies 7 meV per atom above another structure of this formula, one from the Materials Project in space group Pnma.", "Without a U, the gap in r²SCAN of a compound with moments on an open d shell can be several times too narrow."]}, "run_times": {"this_property": ["r²SCAN relaxation in a fixed cell, 7 runs (12 atoms, 240 k-points, spin-polarised): from 16 s (1 step) to 55 s (5 steps) on 16 vCPUs, summing to 3.7 min.", "r²SCAN single point with band energies, 3 runs (12 atoms, 240 k-points, bands at 56 k-points, spin-polarised): 14 to 19 s each on 16 vCPUs (AMD EPYC), summing to 50 s.", "Together these used 73 vCPU-minutes."]}}